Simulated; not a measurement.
{"formula": "Pd8ZnAl2", "space_group": "Immm", "property": "orbital make-up of the electronic states", "method": {"name": "r²SCAN, with Löwdin's projections of the states", "program": "our DFT code", "known_error": "In our tests on 61 crystals, our DFT code and VASP agreed within 0.05 eV on a centre and 1 point on a share nine times in ten, but another choice of orbitals often changes a share by 10 to 60% of itself, and typically moves a centre by 0.1 eV, or by 0.3 for an early metal's d and 0.7 for a metal's p."}, "notes": ["Our DFT code projects the states on free atoms' orbitals, made orthogonal by Löwdin's method, and our own script averages over energy, so counts and shares are approximate.", "A shell's centre is the mean energy of the middle 80% of its filled states, over all its element's atoms, and its marks are the means around their 10% and 90% points. Its count includes its share of the bonds, so a formally empty shell has one too.", "In our tests against measurement (in arXiv:1505.05245 and arXiv:2007.11150), r²SCAN put the d states of Zn and Cd 1.6 to 3.2 eV too high.", "Energies are from the Fermi level, and states are counted down to −12 eV, or −17 for Zn 3d and Al 3p. A shell may have gaps between its marks, so its centre is a mean and needn't be a level. Weight in a distant band can pull a mark far out, and the centre too.", "Densities of states are of both spins, and are converged to about 5%, except beside narrow peaks and in dips. Those at the Fermi level are averaged over about 0.1 eV, so beside a steep edge they take in its tail.", "The rest of the states lies in shells that aren't named, such as most elements' outer s, or in no orbital, as between the atoms. Most metals' empty p shells aren't projected on, so their neighbours' counts and shares take in part of that weight."], "values": {"filled_shells": {"Pd 4d": {"electrons_per_atom": 9.4, "centre_eV": -2.71, "lower_mark_eV": -4.7, "upper_mark_eV": -0.9}, "Zn 3d": {"electrons_per_atom": 10.0, "centre_eV": -7.01, "lower_mark_eV": -7.1, "upper_mark_eV": -6.3}, "Al 3p": {"electrons_per_atom": 2.0, "centre_eV": -3.65, "lower_mark_eV": -5.7, "upper_mark_eV": -0.7}}, "states_at_the_fermi_level_per_eV_per_atom": 0.38, "mean_states_per_eV_per_atom_in_ranges_from_the_fermi_level": {"−1.5 to 0 eV": 1.16, "−0.3 to 0 eV": 0.61, "0 to 0.3 eV": 0.29, "0 to 1.5 eV": 0.27}, "shares_at_the_fermi_level_percent": {"Pd 4d": 63, "Al 3p": 15, "the rest": 22}, "states_at_the_fermi_level_per_eV_per_atom_of_its_element": {"Pd 4d": 0.33, "Zn 3d": 0.01, "Al 3p": 0.32}}, "structure": {"cell": {"a": 4.074, "b": 6.931, "c": 11.532}, "sites": [["Pd", "4g", 0, 0.3099, 0], ["Pd", "4i", 0, 0, 0.143], ["Pd", "8l", 0, 0.2189, 0.3407], ["Zn", "2b", 0, 0.5, 0.5], ["Al", "4j", 0.5, 0, 0.3034]], "relaxed_in": "r²SCAN", "starting_structure": "a calculated one from the Alexandria database"}, "ground_state": {"method": "r²SCAN", "program": "our DFT code", "energy_above_hull_meV_per_atom": 40, "magnetic_order": "none"}, "notes_on_the_results": {"notes": ["Within 1.5 eV of the Fermi level the density of states, per eV and atom and averaged over about 0.1 eV, is highest (1.83) at the lower end of that range. Within 1.5 eV of the Fermi level it is lowest (0.24) at +1.15 eV."]}, "run_times": {"this_property": ["Our DFT code, r²SCAN single point with density of states (11 atoms, 9×9×9 k-mesh, 17×17×17 k-mesh for the density of states): 47 s on 16 vCPUs (AMD EPYC)."]}}